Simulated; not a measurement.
{"formula": "Ba4Pt3Ga", "space_group": "Pmm2", "property": "optical response and colour of a metal", "method": {"name": "r²SCAN", "program": "dft", "known_error": "In our tests on 21 metals, its reflectance near 633 nm missed the measured one by 4 percentage points in the median, but by 19 to 28 in copper, TiN and AuAl₂, and in an earlier test by 38 in VN."}, "notes": ["The spectrum is that of independent particles, without local fields or spin–orbit coupling. The free electrons' damping isn't calculated, but taken as 0.1 eV. The transitions between bands are smeared by 0.1 eV, and their lifetimes, which would smooth peaks and dips, are left out.", "A reflectance is a flat surface's at normal incidence, and the colour is that of its mirror reflection in daylight. They and ε are means over polarisations. The film is free-standing and has that mean ε, and the sunlight is AM1.5G. The sphere is far smaller than the wavelength, and a value for a range is a mean over photon energy. The dip is the lowest clear local minimum from 390 to 750 nm, and its place is only rough.", "The lowest plasmon is taken as the first energy at which ε₁ rises through zero with an ε₂ under 2, or under 5 if that zero is sharp. The strongest peak of energy loss can lie far higher."], "values": {"unscreened_plasma_energy_of_free_electrons_eV": 2.59, "least_unscreened_plasma_energy_over_polarisations_eV": 1.56, "polarisation_of_plasmon_and_onset": "along b", "lowest_plasmon_eV": 6.88, "interband_onset_eV": null, "reflectance_percent": {"450 nm": 41, "550 nm": 42, "633 nm": 44, "650 nm": 44}, "permittivity_at_633_nm": {"ε1": 3.5, "ε2": 14}, "dip_in_reflectance": {"wavelength_nm": 440, "reflectance_percent": 41}, "interband_ε2": {"0.5 eV": 35, "0.75 eV": 21, "1 eV": 16, "1.25 eV": 13, "1.5 eV": 14, "2 eV": 14, "3 eV": 11, "5 eV": 4.4}, "colour_CIELAB": {"L*": 72, "a*": 2, "b*": 1, "C*": 2}, "sunlight_absorbed_by_an_opaque_piece_percent": 54, "daylight_through_a_10_nm_film_percent": 35, "width_of_hyperbolic_range_eV": 0.0, "absorption_of_a_small_sphere_in_water_um2_per_um3": {"400 to 700 nm": 17, "700 to 1350 nm": 7.4}, "mean_interband_ε2_from_800_to_2500_nm": 18}, "structure": {"cell": {"a": 4.534, "b": 4.6, "c": 12.022}, "sites": [["Ba", "1a", 0, 0, 0], ["Ba", "1b", 0, 0.5, 0.3029], ["Ba", "1c", 0.5, 0, 0.5163], ["Ba", "1d", 0.5, 0.5, 0.7757], ["Pt", "1a", 0, 0, 0.7226], ["Pt", "1b", 0, 0.5, 0.5715], ["Pt", "1c", 0.5, 0, 0.1929], ["Ga", "1d", 0.5, 0.5, 0.1018]], "relaxed_in": "r²SCAN", "starting_structure": "a calculated one from the Alexandria database"}, "ground_state": {"method": "r²SCAN", "program": "dft", "energy_above_hull_meV_per_atom": 78, "magnetic_order": "none"}, "notes_on_the_results": {"notes": ["The free electrons' plasma energy is 2.59 eV (2.6 along a, 3.3 along b and 1.6 along c). The plasmon is given for light polarised along b, where the crystal conducts best. That polarisation's ε₁ first rises through zero at 1.31 eV, but with an ε₂ of 17 that is too damped to count as a plasmon. The lowest zero that is sharp, or has little loss, is the plasmon at 6.88 eV. By axis, the lowest plasmons are: none under 8 eV (a zero at 1.05 eV is too damped) along a, 6.88 eV (a zero at 1.31 eV is too damped) along b and none under 8 eV (a zero at 0.26 eV is too damped) along c.", "For light polarised along b, the ε₂ of the transitions between bands is already over 1 at 0.3 eV, the lowest energy that is looked at, so no onset is given. A clear window, in which it stays under 1 just above the plasmon, is looked for only where the plasmon lies under 5 eV.", "At 633 nm, by axis, ε is 6.2 + 11i along a, −1.8 + 18i along b and 6.0 + 13i along c. Depending on the polarisation, it reflects 39% along a, 54% along b and 40% along c, a contrast of 16 points by the unrounded values.", "The absorption of a small sphere of it in water has no strong, clear peak between 0.5 and 5 eV, but rises to 101 μm² per μm³ by 5 eV. The sphere's plasmon needs ε₁ near −3.5 and a small ε₂.", "From 1.85 eV to 4.20 eV, ε₁ is negative for one polarisation and positive for another, and that is the widest of several such stretches. But to count as hyperbolic it has to be larger in size than ε₂ in both, and no such range is 0.05 eV wide. Within that stretch it comes nearest at 2.60 eV, where ε is 4.3 + 8.5i along a, −4.6 + 11i along b and 5.9 + 13i along c."]}, "run_times": {"this_property": ["r²SCAN single point with independent-particle optics (8 atoms, 240 k-points, 120-point k-mesh for the optics, 158 bands, k·p interpolation between the k-points): 2.8 min on 4 vCPUs (Intel Xeon)."]}}